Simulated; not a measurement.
{"formula": "Zr2NbPt", "space_group": "P4/mmm", "property": "optical response and colour of a metal", "method": {"name": "r²SCAN", "program": "dft", "known_error": "In our tests on 21 metals, its reflectance near 633 nm missed the measured one by 4 percentage points in the median, but by 19 to 28 in copper, TiN and AuAl₂, and in an earlier test by 38 in VN."}, "notes": ["The spectrum is that of independent particles, without local fields or spin–orbit coupling. The free electrons' damping isn't calculated, but taken as 0.1 eV. The transitions between bands are smeared by 0.1 eV, and their lifetimes, which would smooth peaks and dips, are left out.", "A reflectance is a flat surface's at normal incidence, and the colour is that of its mirror reflection in daylight. They and ε are means over polarisations. The film is free-standing and has that mean ε, and the sunlight is AM1.5G. The sphere is far smaller than the wavelength, and a value for a range is a mean over photon energy.", "The lowest plasmon is taken as the first energy at which ε₁ rises through zero with an ε₂ under 2, or under 5 if that zero is sharp. The strongest peak of energy loss can lie far higher. Over 8 eV ε₁ often grazes zero, so the plasmon can be many eV wide, and another zero could have counted. Its energy hasn't been tested against measurement."], "values": {"unscreened_plasma_energy_of_free_electrons_eV": 5.38, "least_unscreened_plasma_energy_over_polarisations_eV": 4.51, "polarisation_of_plasmon_and_onset": "across c", "lowest_plasmon_eV": 10.93, "interband_onset_eV": null, "reflectance_percent": {"450 nm": 55, "550 nm": 62, "633 nm": 63, "650 nm": 63}, "permittivity_at_633_nm": {"ε1": -7.7, "ε2": 25}, "interband_ε2": {"0.5 eV": 81, "0.75 eV": 67, "1 eV": 49, "1.25 eV": 36, "1.5 eV": 29, "2 eV": 24, "3 eV": 12, "5 eV": 13}, "plasmonic_quality_−ε1/ε2_at_633_nm": 0.31, "colour_CIELAB": {"L*": 83, "a*": -1, "b*": 6, "C*": 6}, "sunlight_absorbed_by_an_opaque_piece_percent": 35, "daylight_through_a_10_nm_film_percent": 20, "width_of_hyperbolic_range_eV": 0.0, "absorption_of_a_small_sphere_in_water_um2_per_um3": {"400 to 700 nm": 15, "700 to 1350 nm": 4.0}, "mean_interband_ε2_from_800_to_2500_nm": 51}, "structure": {"cell": {"a": 3.389, "c": 6.705}, "sites": [["Zr", "2g", 0, 0, 0.255], ["Nb", "1c", 0.5, 0.5, 0], ["Pt", "1d", 0.5, 0.5, 0.5]], "relaxed_in": "r²SCAN", "starting_structure": "a calculated one from the Alexandria database"}, "ground_state": {"method": "r²SCAN", "program": "dft", "energy_above_hull_meV_per_atom": 64, "magnetic_order": "none"}, "notes_on_the_results": {"notes": ["The free electrons' plasma energy is 5.38 eV (5.8 across c and 4.5 along c). The plasmon is given for light polarised across c, where the crystal conducts best. That polarisation's ε₁ first rises through zero at 3.40 eV, but with an ε₂ of 9.6 that is too damped to count as a plasmon. The lowest zero that is sharp, or has little loss, is the plasmon at 10.93 eV.", "Up to 8 eV, the mean ε₂ of the transitions between bands has a local peak of 17 at 4.0 eV. For light polarised across c, the ε₂ of the transitions between bands is already over 1 at 0.3 eV, the lowest energy that is looked at, so no onset is given. A clear window, in which it stays under 1 just above the plasmon, is looked for only where the plasmon lies under 5 eV.", "At 633 nm, depending on the polarisation, it reflects 66% across c and 56% along c, a contrast of 10 points.", "Between 0.5 and 5 eV, a small sphere of it in water absorbs with its most prominent peak at 3.20 eV, where its cross-section for each volume is 30 μm² per μm³ and ε is −2.2 + 9.1i for the polarisation that absorbs most. By 5 eV that cross-section has risen further, to 41. The sphere's plasmon needs ε₁ near −3.5 and a small ε₂.", "From 2.28 eV to 3.40 eV, ε₁ is negative for one polarisation and positive for another. But to count as hyperbolic it has to be larger in size than ε₂ in both, and no such range is 0.05 eV wide. Within that stretch it comes nearest at 3.04 eV, where ε is −4.6 + 9.8i across c and 4.8 + 15i along c."]}, "run_times": {"this_property": ["r²SCAN single point with independent-particle optics (4 atoms, 810 k-points, 405-point k-mesh for the optics, 72 bands, k·p interpolation between the k-points): 36 s on 4 vCPUs (AMD EPYC)."]}}